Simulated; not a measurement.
{"formula": "CsDyCdSe3", "space_group": "Cmcm", "property": "relaxed structure and ground state", "method": {"name": "MS2", "program": "VASP 6.6.1", "in_general": "The crystal is relaxed with density functional theory in VASP, a plane-wave PAW code, using MS2, a meta-GGA functional, with spin. DFT starts from a learned potential's guess (PET-MAD or PET-OMat) where that lies near the starting structure, and from the starting structure too where the guess goes far. A few collinear magnetic orders are tried wherever a moment survives, and the relaxation keeps the starting symmetry unless such an order lowers it. All this is at 0 K, for perfectly ordered crystals, without zero-point energy, spin–orbit coupling, a Hubbard U or long-range dispersion forces. VASP gives the energies, forces and stresses, and our own optimiser moves the atoms and the cell, with the stress corrected for the finite cutoff. In our tests, runs on one structure settled in states up to 0.17 eV per atom apart, and volumes were up to 8% too small.", "caveats": ["Holding 4f in the core can leave false steps in formation energy against La and Lu, which keep it in the valence. We haven't measured them in MS2. A frozen 4f shell overstates the lanthanides' contraction. In our r²SCAN tests against measured cells, insulators' volumes were typically 2% too large with Pr or Nd and 1 to 2% too small with Dy to Tm, against 0.5% too large with Y, La or Lu.", "Our PAW files hold the 4f electrons of Dy in the core, as those of a trivalent ion, so its 4f moments and levels are left out unless a method treats that shell by name."]}, "notes": ["Dy is calculated as trivalent, with its 4f electrons held in the core, so their moment and levels are left out.", "Holding 4f in the core can leave false steps in formation energy against La and Lu, which keep it in the valence. We haven't measured them in MS2. A frozen 4f shell overstates the lanthanides' contraction. In our r²SCAN tests against measured cells, insulators' volumes were typically 2% too large with Pr or Nd and 1 to 2% too small with Dy to Tm, against 0.5% too large with Y, La or Lu."], "structure": {"cell": {"a": 4.246, "b": 16.136, "c": 11.044}, "sites": [["Cs", "4c", 0, 0.2547, 0.25], ["Dy", "4a", 0, 0, 0], ["Cd", "4c", 0, 0.5388, 0.25], ["Se", "4c", 0, 0.9393, 0.25], ["Se", "8f", 0, 0.3826, 0.5456]], "relaxed_in": "MS2", "starting_structure": "a measured one from the Crystallography Open Database", "before_relaxation": {"space_group": "Cmcm", "cell": {"a": 4.242, "b": 15.827, "c": 11.083}, "sites": [["Cs", "4c", 0, 0.2574, 0.25], ["Dy", "4a", 0, 0, 0], ["Cd", "4c", 0, 0.5417, 0.25], ["Se", "4c", 0, 0.9402, 0.25], ["Se", "8f", 0, 0.3798, 0.5453]]}}, "values": {"volume_Å3_per_atom": 31.52, "density_g_per_cm3": 5.66, "formation_energy_eV_per_atom": -1.435, "band_gap_eV": 2.55, "least_direct_gap_eV": 2.56, "magnetic_order_without_4f_moments": "none"}, "measured": ["Measured at 153 K: a = 4.242 Å, b = 15.827 Å and c = 11.083 Å (Mitchell et al., Inorganic Chemistry, 2003; COD 4313794). The relaxed volume is 1.7% larger. In the measured cell, the relaxed fractional coordinates put every atom within 0.05 Å of its measured place."], "notes_on_the_results": {"notes": ["Relaxed CsDyCdSe₃: space group Cmcm, 12 atoms in the primitive cell, 31.52 Å³ per atom, 5.66 g/cm³", "Neighbours: Cs has 8 Se (2 at 3.66, 4 at 3.81 and 2 at 3.86 Å). Dy has 6 Se (4 at 2.89 and 2 at 2.93 Å) [DySe₆ octahedron, angles 85 to 95°]. Cd has 4 Se (2 at 2.59 and 2 at 2.66 Å) [CdSe₄ tetrahedron, angles 106 to 121°]. Se1 has 2 Cd at 2.66 Å (106° apart), 2 Dy at 2.93 Å and 2 Cs at 3.66 Å. Se2 has 1 Cd at 2.59 Å, 2 Dy at 2.89 Å and 3 Cs (2 at 3.81 and 1 at 3.86 Å). The shortest Dy–Cd distance is 3.54 Å.", "Formation energy: −1.435 eV per atom, from bcc Cs (space group Im-3m), hcp Dy (space group P6_3/mmc), hcp Cd (space group P6_3/mmc) and trigonal Se (space group P3_121).", "Magnetism: no moments survive from a start with parallel spins. Dy's 4f moment is left out, since its 4f electrons are held in the core.", "Band gap (MS2): 2.55 eV, indirect, from Γ to the zone-boundary point k = (0, 1, 0). The least direct gap is 2.56 eV, at Γ. Here k is in the reciprocal axes of the conventional cell."]}, "run_times": {"this_calculation": ["VASP, MS2 single point, 2 runs (12 atoms): 3.7 min (20 k-points, spin-polarised, light settings) and 7.0 min (81 k-points) on 4 vCPUs.", "The learned potential PET-OMat, finite-difference Hessian to precondition DFT's relaxation (12 atoms): 10 s on 4 vCPUs (Intel Xeon).", "VASP, MS2 relaxation (12 atoms, 20 k-points, 3 steps): 3.5 min on 16 vCPUs (AMD EPYC).", "VASP, MS2 single point with band energies (12 atoms, 24 k-points, bands at 57 k-points): 4.3 min on 16 vCPUs (AMD EPYC).", "Together these used 2.8 vCPU-hours."]}}